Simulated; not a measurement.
{"formula": "LiNi2Ge", "space_group": "Fm-3m", "property": "electron–phonon coupling and superconductivity", "method": {"name": "Harmonic phonons and their coupling to the electrons by linear response in r²SCAN, without spin–orbit coupling, and then the isotropic Eliashberg equations, with an assumed μ* of 0.13, the conventional value (arXiv:cond-mat/9604124), which we take at the phonons' root mean square energy", "program": "dft", "known_error": "In our tests on 39 superconductors it gave 0.3 to 5.5 times the measured transition temperature, and typically 1.3 times, on 20 its λ was typically 1.5 times the value inferred from experiment, and a few metals that hardly superconduct, or don't, got transitions of up to 12 K."}, "notes": ["The mesh of phonons stands for a supercell 16 Å wide. The electrons' smearing of 0.4 eV, with which the phonons were calculated, can hide a weak charge-density wave. For the sums over the Fermi surface, the phonons and their coupling were interpolated onto a much denser mesh.", "The anisotropic transition temperature is from equations that let the gap vary over the Fermi surface, and follow the density of states away from the Fermi level.", "A transition temperature of zero means that none was found down to 0.1 K."], "structure": {"cell": {"a": 5.617}, "sites": [["Li", "4a", 0, 0, 0], ["Ni", "8c", 0.25, 0.25, 0.25], ["Ge", "4b", 0.5, 0.5, 0.5]], "relaxed_in": "r²SCAN", "starting_structure": "a calculated one from the Materials Project"}, "values": {"electron_phonon_coupling_lambda": 0.36, "lambda_by_the_element_that_moves": {"Li": 0.02, "Ni": 0.24, "Ge": 0.1}, "three_lowest_branches_share_of_lambda_percent": 60, "most_strongly_coupled_share_of_the_zone_that_gives_half_of_lambda_percent": 35, "superconducting_temperature_K": 0.0, "superconducting_temperature_at_other_mu_star_K": {"0.10": 0.3, "0.16": 0}, "superconducting_temperature_anisotropic_K": 0.19, "sommerfeld_coefficient_with_phonon_enhancement_mJ_per_K2_per_mol_of_formula_units": 7.5, "states_of_both_spins_at_fermi_level_per_eV_per_atom": 0.59, "plasma_energy_eV": 6.5, "root_mean_square_fermi_speed_1e6_m_per_s": 0.55, "coupling_weighted_logarithmic_mean_phonon_energy_meV": 14, "coupling_weighted_root_mean_square_phonon_energy_meV": 19, "lambda_times_mean_square_phonon_energy_meV2": 130, "phonon_energy_below_which_half_of_lambda_lies_meV": 16, "highest_phonon_energy_meV": 58}, "ground_state": {"method": "r²SCAN", "program": "dft", "energy_above_hull_meV_per_atom": 6, "magnetic_order": "none"}, "notes_on_the_results": {"notes": ["With an eighth of the points on the mesh for the Fermi surface, λ comes out 3% higher. The full mesh's density of states is within 3% of the converged one. There were 2 runs, in which the phonons' mesh, the k-points and the Fermi surface's mesh stood for supercells of the following widths. At 12, 36 and 95 Å, the softest phonons depended much on their interpolation, and λ was 0.37. The run at 16, 32 and 111 Å gave this result. Plainly interpolated, some phonons would be imaginary, and only their correction on a finer mesh of k-points makes them real, so λ is rougher than usual."]}, "run_times": {"this_property": ["r²SCAN single point (4 atoms, 6×6×6 k-mesh): 4 s on 4 vCPUs (Intel Xeon 6975P-C).", "r²SCAN relaxation, 2 runs (4 atoms, 4 steps): 8 s (1,024 k-points) and 11 s (17×17×17 k-mesh) on 4 vCPUs (Intel Xeon).", "r²SCAN DFPT electron–phonon coupling with its ground state, Boltzmann resistivity and Eliashberg equations, 2 runs (4 atoms): 3.7 min (8×8×8 k-mesh, 4×4×4 q-mesh, 28×28×28 fine k- and q-mesh) and 5.8 min (9×9×9 k-mesh, 3×3×3 q-mesh, 24×24×24 fine k- and q-mesh) on 16 vCPUs (AMD EPYC).", "Together these used 2.6 vCPU-hours."]}}